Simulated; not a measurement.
{"formula": "La2Rh4Ge3", "space_group": "Cmce", "property": "electric field gradients and quadrupole couplings", "method": {"name": "r²SCAN", "program": "dft", "known_error": "In our tests on 74 crystals, 83 quadrupole couplings of various elements lay typically 10% from the measured ones, and within 25% four times in five, though small ones can be far off."}, "notes": ["The gradients are for atoms at rest. Vzz is the tensor's principal value of largest size. A coupling is the size of eQVzz/h, for the isotope's tabulated quadrupole moment Q (Stone, IAEA, INDC(NDS)-0833, 2021). A site's number counts its element's sites in the structure's order."], "values": {"sites": {"La": {"Vzz_1e21_V_per_m2": 6.22, "asymmetry": 0.78, "Vzz_axis": "towards a neighbouring Rh", "isotope": "139La", "quadrupole_coupling_size_MHz": 31.0, "highest_NQR_line_MHz": 6.22}, "Rh1": {"Vzz_1e21_V_per_m2": 12.5, "asymmetry": 0.07}, "Rh2": {"Vzz_1e21_V_per_m2": -2.97, "asymmetry": 0.54}, "Ge1": {"Vzz_1e21_V_per_m2": 8.81, "asymmetry": 0.53, "isotope": "73Ge", "quadrupole_coupling_size_MHz": 41.8, "highest_NQR_line_MHz": 6.8}, "Ge2": {"Vzz_1e21_V_per_m2": 10.9, "asymmetry": 0.14, "isotope": "73Ge", "quadrupole_coupling_size_MHz": 51.7, "highest_NQR_line_MHz": 8.61}}}, "structure": {"cell": {"a": 5.772, "b": 15.51, "c": 7.281}, "sites": [["La", "8f", 0, 0.1067, 0.419], ["Rh", "8e", 0.25, 0.429, 0.25], ["Rh", "8f", 0, 0.1821, 0.0182], ["Ge", "4a", 0, 0, 0], ["Ge", "8e", 0.25, 0.2679, 0.25]], "relaxed_in": "r²SCAN", "starting_structure": "a guess, made by putting other elements into a known structure and scaling its cell"}, "ground_state": {"method": "r²SCAN", "program": "dft", "energy_above_hull_meV_per_atom": 79, "magnetic_order": "none"}, "notes_on_the_results": {"notes": ["At Rh1, Rh2, Ge1 and Ge2, a coarser mesh of k-points may change the gradient by up to a quarter, or by 0.04 × 10²¹ V/m² where it is small."]}, "run_times": {"this_property": ["r²SCAN single point with electric field gradients, 2 runs (18 atoms): 19 s (320 k-points) and 44 s (576 k-points) on 16 vCPUs (Intel Xeon)."]}}